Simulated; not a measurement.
{"formula": "C12H20Ca2CuN6O22", "space_group": "P-1", "property": "band gap and magnetic moments under pressure", "method": {"name": "r²SCAN+rVV10, from cells of slightly less and more volume with the shape and atoms relaxed, at 0 K", "program": "dft", "known_error": "In our tests of r²SCAN on nine mostly stiff crystals without moments, the gap's dE/d ln V was on average 1.0 eV from the measured one and its dE/dP 7 meV per GPa, though a soft crystal's error per GPa can be many times that, and those tests say nothing of a magnet's slopes."}, "notes": ["The remaining notes are on the crystal's structure and ground state.", "r²SCAN binds monovalent Cu in oxides too weakly against divalent Cu and the metal, by about 0.1 eV for each Cu atom in our test against measurement. So it makes Cu₂O unstable against CuO and Cu, though the real one is stable.", "Without a U, the gap in r²SCAN+rVV10 of a compound with moments on an open d shell can be several times too narrow.", "r²SCAN+rVV10 can choose the wrong magnetic order, or give one to a crystal that really has none."], "caution": "Some of these results are doubtful; see the notes after them.", "structure": {"cell": {"a": 7.348, "b": 8.453, "c": 9.927, "alpha": 94.49, "beta": 104.45, "gamma": 96.96}, "sites": [["Ca", "2i", 0.2999, 0.3245, 0.4998], ["Cu", "1a", 0, 0, 0], ["C", "2i", 0.1082, 0.8538, 0.2403], ["C", "2i", 0.1646, 0.7558, 0.1298], ["C", "2i", 0.206, 0.744, 0.9076], ["C", "2i", 0.2328, 0.611, 0.1481], ["C", "2i", 0.2496, 0.5275, 0.2789], ["C", "2i", 0.2771, 0.5992, 0.9278], ["O", "2i", 0.0005, 0.165, 0.4252], ["O", "2i", 0.0227, 0.972, 0.1978], ["O", "2i", 0.1123, 0.4278, 0.2841], ["O", "2i", 0.1489, 0.819, 0.3611], ["O", "2i", 0.2106, 0.5533, 0.6006], ["O", "2i", 0.3015, 0.1982, 0.0686], ["O", "2i", 0.2946, 0.2618, 0.7458], ["O", "2i", 0.3955, 0.0874, 0.6222], ["O", "2i", 0.4068, 0.5513, 0.369], ["O", "2i", 0.4263, 0.0673, 0.8439], ["O", "2i", 0.4655, 0.2006, 0.3489], ["N", "2i", 0.1461, 0.8178, 0.0074], ["N", "2i", 0.2848, 0.5313, 0.0447], ["N", "2i", 0.3717, 0.1386, 0.7395], ["H", "2i", -0.0098, 0.0767, 0.353], ["H", "2i", 0.0688, 0.8663, 0.5064], ["H", "2i", 0.0958, 0.5799, 0.6223], ["H", "2i", 0.1935, 0.797, 0.8107], ["H", "2i", 0.2948, 0.653, 0.6052], ["H", "2i", 0.2958, 0.3113, 0.0529], ["H", "2i", 0.3215, 0.5356, 0.8453], ["H", "2i", 0.3559, 0.1548, -0.0043], ["H", "2i", 0.4134, 0.1937, 0.2466], ["H", "2i", 0.5088, 0.0969, 0.3656]], "relaxed_in": "r²SCAN+rVV10", "starting_structure": "a measured one from the Crystallography Open Database"}, "values": {"gap_slope_with_pressure_meV_per_GPa": null, "gap_slope_with_log_volume_eV": null, "least_direct_gap_slope_with_log_volume_eV": null, "log_moment_slope_with_log_volume": null, "hydrostatic_bulk_modulus_GPa": null}, "ground_state": {"method": "r²SCAN+rVV10", "program": "dft", "energy_above_hull_meV_per_atom": 253, "band_gap_eV": 1.88, "magnetic_order": "ferromagnetic", "kind_of_order_is_decided_in_this_method": false}, "notes_on_the_results": {"notes": ["Under pressure the cell has a strain that costs next to nothing, so no slope is given.", "Its elastic constants didn't settle whether the structure is mechanically stable, and these results are for it with its symmetry kept.", "The remaining notes are on the crystal's structure and ground state.", "Its volume ends 7% smaller than in the measured structure from which it began. The calculation leaves out thermal and zero-point expansion.", "The magnetic order is undecided, since the lowest states are too close to rank with confidence. The spins lie 7.3 Å or more apart and hardly couple, so they would be paramagnetic at all but the lowest temperatures."]}, "run_times": {"this_property": ["r²SCAN+rVV10 relaxation in a fixed cell, 7 runs (63 atoms, 72 k-points, spin-polarised): from 53 s (1 step) to 6.7 min (9 steps) on 16 vCPUs, summing to 30 min."]}}